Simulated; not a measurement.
{"formula": "BaAl2Te2Se2", "space_group": "Cccm", "property": "refractive index and optical absorption", "method": {"name": "r²SCAN+rVV10 by independent particles, moved to HSE06's gap, without excitons, local fields, phonons or spin–orbit coupling", "program": "dft", "known_error": "In our tests on 54 crystals with direct gaps over 1.2 eV, it missed the refractive index measured below the gap by 3% on average, while Abbe numbers were about a quarter too high, and absorption near the edge was often only half the measured."}, "notes": ["If p, d or f levels of Te form a band edge, spin–orbit coupling mixes them, which can brighten a weak or forbidden transition, though not one that parity forbids, and can shrink the spread between polarisations.", "The onsets share the error of HSE06's gap. In our tests on 150 semiconductors to which it gave 1 to 4 eV, HSE06 missed the measured gap by 0.3 eV on average, and was up to about 1 eV too narrow in ionic ones.", "Coordinates of k are in the reciprocal axes of the conventional cell.", "The remaining notes are on the crystal's structure and ground state.", "The gap in r²SCAN+rVV10 is typically 20 to 30% too narrow, by our tests."], "values": {"refractive_index_at_long_wavelengths": 2.36, "electronic_permittivity": 5.59, "refractive_index_at_589_nm": 2.5, "refractive_index_at_589_nm_by_polarisation": {"along a": 2.59, "along b": 2.53, "along c": 2.37}, "birefringence_at_long_wavelengths": 0.178, "birefringence_at_589_nm": 0.225, "abbe_number": 14, "onset_of_direct_absorption_at_1_per_μm_eV": 3.7, "onset_above_band_gap_eV": 0.81, "onset_of_direct_absorption_at_10_per_μm_eV": 3.88, "direct_absorption_at_589_nm_per_μm": 0, "efficiency_of_an_ideal_solar_cell_0.5_μm_thick_by_direct_absorption_percent": 0.5}, "structure": {"cell": {"a": 6.497, "b": 11.754, "c": 11.789}, "sites": [["Ba", "4a", 0, 0, 0.25], ["Al", "8l", 0.0164, 0.2536, 0], ["Te", "8l", 0.2481, 0.9182, 0], ["Se", "8k", 0.25, 0.25, 0.1581]], "relaxed_in": "r²SCAN+rVV10", "starting_structure": "a calculated one, made by putting other elements into a structure from the Materials Project or the Crystallography Open Database and relaxing it with the learned potential PET-OMat"}, "ground_state": {"method": "r²SCAN+rVV10", "program": "dft", "energy_above_hull_meV_per_atom": 25, "magnetic_order": "none"}, "notes_on_the_results": {"notes": ["Every transition is moved up by 0.49 eV, which makes the least direct gap 3.38 eV, as in HSE06. The band gap in HSE06 is 2.89 eV, and without phonons nothing is absorbed between the two.", "The transition across r²SCAN+rVV10's least direct gap, at the zone-boundary point k = (0, 1, 0), is forbidden or nearly so: its Kane energy 2|p|²/m is under 0.01 eV. The first transition at that point whose mean Kane energy is 1 eV or more lies 0.86 eV higher.", "Direct absorption that is under 1 per μm, but can still matter in a thick piece, begins at the least direct gap of 3.38 eV.", "Some polarisation reaches 1 per μm at 3.68 eV, and at 4.02 eV all of them do, a spread of 0.35 eV. By axis, it is first reached at 3.80 eV along a, 3.68 eV along b and 4.02 eV along c.", "Up to 10 eV, the mean ε₂, smoothed by 0.1 eV, has a peak of 11 at 5.5 eV.", "Sunlight (AM1.5G) offers 2.5 mA/cm² above the band gap of 2.89 eV, of which a film 500 nm thick on a mirror, with no reflection at its front, absorbs 0.2 by direct transitions. With only the radiative loss of a perfect absorber with that gap, a film's efficiency would be 0.5%. With so indirect a gap a real film also absorbs with a phonon's help, as silicon does, and could be far more efficient.", "Spin–orbit coupling, which is left out, narrows the band gap by 0.11 eV, but hardly changes the least direct one."]}, "run_times": {"this_property": ["HSE06 single point with band energies (14 atoms, 24 k-points, bands at 4 k-points): 21 s on 16 vCPUs (AMD EPYC).", "r²SCAN+rVV10 single point with independent-particle optics (14 atoms, 48 k-points, 24-point k-mesh for the optics, 168 bands, k·p interpolation between the k-points): 1.9 min on 4 vCPUs (AMD EPYC).", "r²SCAN+rVV10 single point with independent-particle optics (14 atoms, 48 k-points, 1 k-point for the optics, 43 empty bands): 42 s on 4 vCPUs (AMD EPYC).", "Together these used 16 vCPU-minutes."]}}